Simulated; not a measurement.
{"formula": "V2O3F", "space_group": "C2", "property": "band gap", "method": {"name": "HSE06, without phonons or spin–orbit coupling", "program": "dft", "known_error": "In our tests on seven magnetic oxides of Ti or V, HSE06's gap was 0.9 to 2.2 eV wider than the measured one."}, "notes": ["HSE06 can hold up moments and open a false gap in a compound that is really a metal, as many with one d electron or a mixed valence are.", "Coordinates of k are in the reciprocal axes of the conventional cell.", "The remaining notes are on the crystal's structure and ground state.", "r²SCAN+U can choose the wrong magnetic order, or give one to a crystal that really has none."], "values": {"band_gap_eV": 2.06, "gap_type": "direct", "valence_top_at": "zone-boundary point k = (0, 0, 0.5)", "conduction_bottom_at": "zone-boundary point k = (0, 0, 0.5)", "least_direct_gap_eV": 2.06, "sizes_of_the_largest_moments_within_atomic_spheres_μB": {"V": 1.5}}, "structure": {"cell": {"a": 8.655, "b": 6.742, "c": 6.953, "beta": 111.36}, "sites": [["V", "2a", 0, 0, 0], ["V", "2b", 0, 0.9524, 0.5], ["V", "4c", 0.1664, 0.4084, 0.6672], ["V", "4c", 0.1668, 0.4555, 0.1667], ["O", "2a", 0, 0.2595, 0], ["O", "4c", 0.0648, 0.4544, 0.371], ["O", "4c", 0.1017, 0.949, 0.295], ["O", "4c", 0.1642, 0.1484, 0.6661], ["O", "4c", 0.2309, 0.9543, 0.0376], ["F", "2a", 0, 0.6561, 0], ["F", "4c", 0.1685, 0.7511, 0.6662]], "relaxed_in": "r²SCAN+U (U = 1 eV on V)", "starting_structure": "a calculated one from the Materials Project"}, "ground_state": {"method": "r²SCAN+U", "program": "dft", "energy_above_hull_meV_per_atom": 2, "band_gap_eV": 0.7, "magnetic_order": "ferromagnetic"}, "notes_on_the_results": {"notes": ["Both edges belong to the majority spin.", "The conduction bands are as low at a point near k = (0.12, 0, −0.37), to within 0.01 eV."]}, "run_times": {"this_property": ["HSE06 single point with band energies (18 atoms, 45 k-points, bands at 9 k-points, spin-polarised): 98 s on 16 vCPUs (Intel Xeon)."]}}